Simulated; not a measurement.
{"formula": "La2NiTiS5", "space_group": "Cmc2_1", "property": "band gap", "method": {"name": "HSE06, without phonons or spin–orbit coupling", "program": "dft", "known_error": "In our tests on 44 magnetic insulators of 3d metals, HSE06 missed the measured gap, mostly an edge of absorption, by 0.7 eV on average, and was usually too wide."}, "notes": ["The least direct gap is taken within one spin.", "HSE06's band edges were sought on its k-mesh, at points where the ground state's bands lie at or near their edges, and where its own levels pointed to a narrower gap. So a place that symmetry doesn't fix is usually taken from those bands, and is only rough.", "HSE06 can open a false gap in a magnetic chalcogenide, pnictide or intermetallic compound of V, Cr, Fe, Co or Ni that is really a metal, or make a real gap far too wide: in one of our tests three times the measured one.", "Coordinates of k are in the reciprocal axes of the conventional cell."], "caution": "Some of these results are doubtful; see the notes after them.", "values": {"band_gap_eV": 0.69, "gap_type": "between opposite spins", "valence_top_at": "Γ", "conduction_bottom_at": "zone-boundary point k = (0, 1, 0)", "least_direct_gap_eV": 1.12, "least_direct_gap_at": "near k = (0, 0.67, 0)", "sizes_of_the_largest_moments_within_atomic_spheres_μB": {"Ni": 0.92, "Ti": 0.76}}, "structure": {"cell": {"a": 3.813, "b": 16.635, "c": 11.475}, "sites": [["La", "4a", 0, 0.1162, 0], ["La", "4a", 0, 0.1258, 0.3777], ["Ni", "4a", 0, 0.4246, 0.2507], ["Ti", "4a", 0, 0.1847, 0.6827], ["S", "4a", 0, 0.0474, 0.6518], ["S", "4a", 0, 0.294, 0.0339], ["S", "4a", 0, 0.3048, 0.3272], ["S", "4a", 0, 0.3446, 0.6859], ["S", "4a", 0, 0.4994, 0.413]], "relaxed_in": "r²SCAN", "starting_structure": "a calculated one from the Alexandria database"}, "ground_state": {"method": "r²SCAN", "program": "dft", "energy_above_hull_meV_per_atom": 18, "band_gap_eV": 0.0, "magnetic_order": "ferrimagnetic", "kind_of_order_is_decided_in_this_method": false}, "notes_on_the_results": {"notes": ["The valence top is in the spin of the negative moments, and the conduction bottom in the other.", "HSE06's state is the lower of two that were found with the d or f orbitals filled differently, by 19 meV per atom.", "The structure was relaxed as a metal's, since r²SCAN leaves it no gap.", "The remaining notes are on the crystal's structure and ground state.", "The magnetic order is undecided, since the lowest states are too close to rank with confidence. DFT often gives a metal weak moments that the real one lacks, so this one's may not be real.", "The ground state's bands, in r²SCAN, touch or overlap only slightly, and that functional can close a real gap."]}, "run_times": {"this_property": ["HSE06 single point with band energies (18 atoms, 81 k-points, bands at 5 k-points, spin-polarised): 32 min on 32 vCPUs (AMD EPYC).", "PBEsol+U single point, 2 runs (18 atoms, 10 k-points, spin-polarised): 17 to 26 s each on 4 vCPUs (AMD EPYC).", "PBEsol+U search for the lowest filling of the orbitals (18 atoms, 10 k-points, spin-polarised, light settings): 2.8 min on 4 vCPUs (AMD EPYC).", "HSE06 single point with band energies, 2 runs (18 atoms, 81 k-points, spin-polarised): 2.3 min (bands at 20 k-points) and 2.8 min (bands at 5 k-points) on 32 vCPUs (AMD EPYC).", "Together these used 20 vCPU-hours."]}}